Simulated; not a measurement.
{"formula": "Cs2AgI", "space_group": "Cmcm", "property": "band gap", "method": {"name": "HSE06, without phonons or spin–orbit coupling, but for the values that name the coupling", "program": "dft", "known_error": "In our tests HSE06 closed several narrow gaps, of up to 0.3 eV, and an optical one of 0.75 eV. A zero can also be false where the real crystal has a lower symmetry."}, "notes": ["The calculation keeps the crystal's symmetry, so it could miss a gap that needs orbitals or charges to order, or atoms to pair.", "The remaining notes are on the crystal's structure and ground state.", "r²SCAN+rVV10 puts Cu's and Ag's filled d levels too high, so such a compound's gap is typically 0.6 to 1.1 eV too narrow, and can close."], "structure": {"cell": {"a": 5.436, "b": 28.615, "c": 5.156}, "sites": [["Cs", "4c", 0, 0.0604, 0.25], ["Cs", "4c", 0, 0.3247, 0.25], ["Ag", "4c", 0, 0.4774, 0.25], ["I", "4c", 0, 0.1913, 0.25]], "relaxed_in": "r²SCAN+rVV10", "starting_structure": "a calculated one from the Alexandria database"}, "values": {"band_gap_eV": 0.0, "band_gap_with_spin_orbit_eV": 0.0}, "ground_state": {"method": "r²SCAN+rVV10", "program": "dft", "energy_above_hull_meV_per_atom": 91, "band_gap_eV": 0.0, "band_gap_with_spin_orbit_eV": 0.0, "magnetic_order": "none"}, "notes_on_the_results": {"notes": ["The bands touch, cross or nearly do, so any gap is under 0.05 eV.", "The band edges aren't followed once the gap has closed, so how far the bands overlap or have crossed is unknown.", "When HSE06 is made self-consistent with spin–orbit coupling, any gap is still under 0.05 eV."]}, "run_times": {"this_property": ["HSE06 single point with band energies (8 atoms, 50 k-points, bands at 9 k-points): 40 s on 32 vCPUs (Intel Xeon).", "HSE06 single point (8 atoms, 50 k-points): 26 s on 32 vCPUs (Intel Xeon).", "HSE06+SOC single point with band energies (8 atoms, 50 k-points, bands at 2 k-points): 4.4 min on 32 vCPUs (Intel Xeon).", "Together these used 2.9 vCPU-hours."]}}